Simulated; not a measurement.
{"formula": "NbRhGe", "space_group": "F-43m", "property": "point defect", "of": {"defect": "P on Ge's site"}, "method": {"name": "HSE06 supercell at one k-point, with the atoms held where r²SCAN left them after a search in PBEsol, and corrected for its size", "program": "VASP 6.6.1, with our DFT code for the band gap and the permittivities, and pydefect 0.10.1 for the correction"}, "notes": ["Charges from +1 to −1 were calculated, in a supercell of 48 atoms whose images lie 10.3 Å apart. There, at one mean-value k-point, away from Γ, VASP relaxed ten defect structures with PBEsol, and then, with r²SCAN, the best at each charge that the defect held. A relaxation stops, often at its first step in the second functional, once it is predicted to gain under 4 meV more in the first or 8 meV in the second, and that gain is counted. One that runs out of steps may have up to 50 meV left. The size correction (after Kumagai and Oba) uses a static permittivity of 29.", "Only the nearest neighbours are listed, so longer bonds may be left out.", "A shallow level's depth isn't the hybrid's own, since the model takes its mass and permittivity from the study in r²SCAN.", "The remaining notes are on the crystal's structure and ground state.", "In an intermetallic compound, boride, carbide or silicide of a transition metal, the gap in r²SCAN can be too wide as well as too narrow."], "caution": "Some of these results are doubtful; see the notes after them.", "values": {"host_band_gap_eV": 1.34, "stable_charges": [1, 0], "further_charges_may_be_stable": true, "transition_levels": [{"charges": "+1/0", "above_valence_band_eV": 1.34, "below_conduction_band_eV": 0.0, "kind": "shallow donor"}]}, "structure": {"cell": {"a": 5.94}, "sites": [["Nb", "4a", 0, 0, 0], ["Rh", "4c", 0.25, 0.25, 0.25], ["Ge", "4b", 0.5, 0.5, 0.5]], "relaxed_in": "r²SCAN", "starting_structure": "a guess, made by putting other elements into a known structure and scaling its cell"}, "ground_state": {"method": "r²SCAN", "program": "our DFT code", "energy_above_hull_meV_per_atom": 7, "magnetic_order": "none"}, "notes_on_the_results": {"notes": ["VASP then ran HSE06 on two of the defect's structures and on the perfect cell, with the atoms held. Those are the states that were stable in r²SCAN or might become so, and the hybrid hasn't tested any other charge. The valence-band top is the perfect cell's highest level, moved by r²SCAN's step from its k-point to the true top, and the gap of 1.3 eV is HSE06's by our DFT code.", "As the Fermi level rises through the gap, the defect's charge goes from +1 to 0. (+1/0) is shallow: no deeper state of its electron was found, and a hydrogen-like model with a calculated band mass of 0.24 free-electron masses binds it by under 0.01 eV. No negative state was found to be stable in the gap.", "Counting from the valence-band top, the study from r²SCAN's energies, in the same gap, has (+1/0) shallow, under 0.01 eV from the conduction-band bottom by a hydrogen-like model.", "At a charge of +1, it has 4 Rh at 2.50 Å and 6 Nb at 2.98 Å, where Ge had 4 Rh at 2.57 Å and 6 Nb at 2.97 Å.", "In HSE06 some of the charge is in a band at a charge of 0, so that state is left out.", "This method can miss carriers that trap themselves on low-spin Co in its oxides, so it may miss one on Rh here, and a shallow level may in truth be deep. At a charge of −1 the extra electrons spread widely from each of the search's usual starting structures that settled in PBEsol, whose conduction band lies too low. So four distorted starting structures were relaxed again at a k-point where that band lies 0.58 eV higher. None gave a settled structure with those electrons localised in the gap. A DX centre isn't ruled out.", "These further numbers aren't settled. A state at a charge of 0 isn't counted, since some of the charge is in a band. If it is counted, then by HSE06's own states, at +1 and 0, (+1/0) lies 0.15 eV inside the conduction band. The energy of so spread an electron depends on the cell. At its one k-point, the perfect crystal's lowest empty level lies 0.39 eV above the conduction-band bottom, and the electron gains up to 0.16 eV by exchange with itself.", "The remaining notes are on the crystal's structure and ground state.", "The crystal lies 7 meV per atom above another structure of this formula, one from the Materials Project in space group Pnma."], "on_the_method": {"known_error": "Twenty donors' levels were 0.13 eV from measured ones on average, but the eight deeper than 0.1 eV were 0.3 off and the worst 1.2."}}, "run_times": {"this_property": ["Our DFT code, r²SCAN single point (3 atoms, 6×6×6 k-mesh): 5 s on 4 vCPUs (Intel Xeon).", "Our DFT code, HSE06 single point with band energies (3 atoms, 7×7×7 k-mesh, bands at 3 k-points): 23 s on 16 vCPUs (Intel Xeon).", "Our DFT code, r²SCAN single point with band energies (3 atoms, 7×7×7 k-mesh, bands at 4 k-points): 6 s on 4 vCPUs (Intel Xeon).", "Our DFT code, r²SCAN DFPT Γ-point phonons, permittivity and Born charges with their ground state (3 atoms, 432 k-points, 1,024-point k-mesh for the density and further k-points of its own for the field's response): 32 s on 4 vCPUs (Intel Xeon).", "pydefect, finite-size charge corrections, 10 runs: 2 to 3 s each on 4 vCPUs (AMD EPYC), summing to 24 s.", "Its runs, timed or not, include those on the perfect crystal, and the semilocal search for the defect's structures."]}}